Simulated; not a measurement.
{"formula": "K2NaScCl6", "space_group": "P2_1/c", "property": "Bader charges", "method": {"name": "r²SCAN+rVV10, with Bader's analysis of the density", "program": "our DFT code", "known_error": "In our tests on over 100 crystals, our DFT code's and VASP's mean charges of an element differed by 0.01 e in the median, and by about 0.3 e at most, in perchlorates, where our DFT code's match a calculation with all the electrons."}, "notes": ["A Bader charge is not an oxidation state: in a salt it's usually smaller, and in an alloy it also counts how the atoms share the space.", "Our own script averages the atoms' charges, and gives any maximum of the density on a bond between two like atoms of a non-metal or metalloid to those atoms.", "The remaining notes are on the crystal's structure and ground state.", "The gap of a halide in r²SCAN+rVV10 is typically 25 to 35% too narrow, by our tests."], "caution": "The crystal's structure or ground state is in some doubt; see the notes after the results.", "values": {"mean_charges_e": {"K": 0.87, "Na": 0.88, "Sc": 2.03, "Cl": -0.78}, "mean_basin_volumes_Å3": {"K": 21.2, "Na": 8.8, "Sc": 9.5, "Cl": 33.0}}, "structure": {"cell": {"a": 6.998, "b": 7.322, "c": 12.307, "beta": 124.93}, "sites": [["K", "4e", 0.2719, 0.0689, 0.7503], ["Na", "2a", 0, 0, 0], ["Sc", "2d", 0.5, 0, 0.5], ["Cl", "4e", 0.1759, 0.0162, 0.2614], ["Cl", "4e", 0.2521, 0.6871, 0.0428], ["Cl", "4e", 0.3592, 0.2141, 0.0427]], "relaxed_in": "r²SCAN+rVV10", "starting_structure": "a calculated one from the Open Quantum Materials Database"}, "ground_state": {"method": "r²SCAN+rVV10", "program": "our DFT code", "energy_above_hull_meV_per_atom": 0, "magnetic_order": "none"}, "notes_on_the_results": {"notes": ["The remaining notes are on the crystal's structure and ground state.", "Learned potentials relaxed some other structures of this formula and put them higher, and DFT didn't calculate them, so one may still be lower."]}, "run_times": {"this_property": ["Our DFT code, r²SCAN+rVV10 single point with Bader charges (20 atoms, 72 k-points): 17 s on 16 vCPUs (Intel Xeon)."]}}